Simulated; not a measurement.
{"formula": "Y3Ga2Al3", "space_group": "Cmcm", "property": "orbital make-up of the electronic states", "method": {"name": "r²SCAN, with Löwdin's projections of the states", "program": "our DFT code", "known_error": "In our tests on 61 crystals, our DFT code and VASP agreed within 0.05 eV on a centre and 1 point on a share nine times in ten, but another choice of orbitals often changes a share by 10 to 60% of itself, and typically moves a centre by 0.1 eV, or by 0.3 for an early metal's d and 0.7 for a metal's p."}, "notes": ["Our DFT code projects the states on free atoms' orbitals, made orthogonal by Löwdin's method, and our own script averages over energy, so counts and shares are approximate.", "A shell's centre is the mean energy of the middle 80% of its filled states, over all its element's atoms, and its marks are the means around their 10% and 90% points. Its count includes its share of the bonds, so a formally empty shell has one too.", "Energies are from the Fermi level, and states are counted down to −17 eV. A shell may have gaps between its marks, so its centre is a mean and needn't be a level. Weight in a distant band can pull a mark far out, and the centre too.", "Densities of states are of both spins, and are converged to about 5%, except beside narrow peaks and in dips. Those at the Fermi level are averaged over about 0.1 eV, so beside a steep edge they take in its tail.", "The rest of the states lies in shells that aren't named, such as most elements' outer s, or in no orbital, as between the atoms. Most metals' empty p shells aren't projected on, so their neighbours' counts and shares take in part of that weight.", "The d shell of Y is wide enough to take in part of the neighbours' states, so its weight in the filled states and at the Fermi level can be too high."], "caution": "The crystal's structure or ground state is in some doubt; see the notes after the results.", "values": {"filled_shells": {"Y 4d": {"electrons_per_atom": 2.1, "centre_eV": -1.87, "lower_mark_eV": -5.8, "upper_mark_eV": -0.3}, "Ga 4s": {"electrons_per_atom": 1.0, "centre_eV": -7.04, "lower_mark_eV": -9.0, "upper_mark_eV": -3.2}, "Ga 4p": {"electrons_per_atom": 2.4, "centre_eV": -2.89, "lower_mark_eV": -6.2, "upper_mark_eV": -0.9}, "Al 3p": {"electrons_per_atom": 2.2, "centre_eV": -2.71, "lower_mark_eV": -7.1, "upper_mark_eV": -0.7}}, "states_at_the_fermi_level_per_eV_per_atom": 0.46, "mean_states_per_eV_per_atom_in_ranges_from_the_fermi_level": {"−1.5 to 0 eV": 0.57, "−0.3 to 0 eV": 0.52, "0 to 0.3 eV": 0.52, "0 to 1.5 eV": 0.47}, "shares_at_the_fermi_level_percent": {"Y 4d": 63, "Al 3p": 19, "Ga 4p": 10, "Ga 4s": 1, "the rest": 7}, "states_at_the_fermi_level_per_eV_per_atom_of_its_element": {"Y 4d": 0.77, "Ga 4s": 0.024, "Ga 4p": 0.19, "Al 3p": 0.23}}, "structure": {"cell": {"a": 4.328, "b": 10.71, "c": 14.871}, "sites": [["Y", "4c", 0, 0.1411, 0.25], ["Y", "8f", 0, 0.421, 0.1115], ["Ga", "8f", 0, 0.2875, 0.6061], ["Al", "4c", 0, 0.8556, 0.25], ["Al", "8f", 0, 0.1187, 0.038]], "relaxed_in": "r²SCAN", "starting_structure": "a calculated one from the Alexandria database"}, "ground_state": {"method": "r²SCAN", "program": "our DFT code", "energy_above_hull_meV_per_atom": 54, "magnetic_order": "antiferromagnetic", "kind_of_order_is_decided_in_this_method": false}, "notes_on_the_results": {"notes": ["Within 1.5 eV of the Fermi level the density of states, per eV and atom and averaged over about 0.1 eV, is highest (0.86) at −1.40 eV. It stays above half of that from −2.53 to −0.88 eV, which reaches beyond those 1.5 eV. Within 1.5 eV of the Fermi level it is lowest (0.39) at +1.30 eV.", "The remaining notes are on the crystal's structure and ground state.", "The magnetic order is undecided, since the lowest states are too close to rank with confidence. DFT often gives a metal weak moments that the real one lacks, so this one's may not be real."]}, "run_times": {"this_property": ["Our DFT code, r²SCAN single point with density of states (32 atoms, 243 k-points, 768-point k-mesh for the density of states, spin-polarised): 12 min on 16 vCPUs (AMD EPYC)."]}}